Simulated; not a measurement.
{"formula": "WMoS4", "space_group": "Amm2", "property": "lattice thermal conductivity", "of": {"temperature_K": 300}, "method": {"name": "harmonic phonons by finite displacements in r²SCAN+rVV10", "program": "Our DFT code for the forces and phonopy 4.13 for the interpolation, with our own scripts for the force constants and sums", "known_error": "In our tests of r²SCAN, 11 of 136 crystals with a measured structure had an imaginary mode, and in 7 crystals whose lowest mode was at 20i to 73i cm⁻¹, VASP's lay within 9 cm⁻¹ of it."}, "notes": ["Wavevectors q are in the reciprocal axes of the conventional cell. After ≡ comes the shortest equivalent one.", "The values leave out spin–orbit coupling.", "The remaining notes are on the crystal's structure and ground state.", "The gap in r²SCAN+rVV10 is typically 20 to 30% too narrow, by our tests."], "caution": "The crystal's structure or ground state is in some doubt; see the notes after the results.", "structure": {"cell": {"a": 3.179, "b": 12.642, "c": 5.488}, "sites": [["W", "2a", 0, 0, 0], ["Mo", "2b", 0.5, 0, 0.4978], ["S", "4d", 0, 0.1233, 0.3319], ["S", "4e", 0.5, 0.1231, 0.8329]], "relaxed_in": "r²SCAN+rVV10", "starting_structure": "a calculated one from the Open Quantum Materials Database"}, "values": {"conductivity_W_per_m_K": null}, "ground_state": {"method": "r²SCAN+rVV10", "program": "our DFT code", "energy_above_hull_meV_per_atom": 3, "magnetic_order": "none"}, "notes_on_the_results": {"notes": ["No conductivity was calculated, since the Boltzmann equation needs every phonon to be real.", "There are imaginary modes at 1 of the 8 wavevectors that were calculated. The lowest calculated mode is 19i cm⁻¹ at the zone-boundary point q = (0, 0, 1) ≡ (0, 1, 0). It has 45% of its kinetic energy on W, 32% on S and 24% on Mo, and moves the atoms mostly along c. So the crystal would probably distort at 0 K, unless zero-point motion prevents it. Heat can make such a structure stable, which harmonic phonons can't show.", "The remaining notes are on the crystal's structure and ground state.", "The crystal's relaxation moved far from the starting structure."]}, "run_times": {"this_property": ["Our DFT code, r²SCAN+rVV10 single point, 13 runs (6 atoms, 256 k-points): 14 to 20 s each on 4 vCPUs, summing to 3.6 min.", "Our DFT code, r²SCAN+rVV10 single point, 56 runs: from 7 s (12 atoms, 128 k-points) to 23 s (24 atoms, 64 k-points) on 16 vCPUs (AMD EPYC), summing to 12 min.", "Our DFT code, r²SCAN DFPT permittivity and Born charges with their ground state (6 atoms, 168 k-points, further k-points of its own for the field's response): 8 s on 16 vCPUs (AMD EPYC).", "phonopy, phonon spectrum and thermal properties from given force constants (6 atoms): 2 s on 4 vCPUs (Intel Xeon).", "phonopy, phonon density of states from given force constants (6 atoms): 2 s on 4 vCPUs (Intel Xeon).", "Together these used 3.6 vCPU-hours."]}}